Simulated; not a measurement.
{"formula": "Li2BaCl4", "space_group": "I-42d", "property": "effective masses", "method": {"name": "r²SCAN+rVV10 without spin–orbit coupling or phonons, as the bare bands' conductivity masses, averaged over each edge's carriers at 300 K", "program": "The DFT code and BoltzTraP2 26.3.1", "known_error": "We have no test on bands as narrow as its holes', whose masses depend strongly on the functional, and whose real carriers often hop as small polarons, while in our tests the electrons' masses of 12 semiconductors were 8% off HSE06's."}, "notes": ["A carrier's mass is the harmonic mean over directions.", "The distance to the next band is the least at one k-point, among the states within 0.1 eV of the edge.", "The remaining notes are on the crystal's structure and ground state.", "The gap of a halide in r²SCAN+rVV10 is typically 25 to 35% too narrow, by our tests."], "structure": {"cell": {"a": 9.557, "c": 7.676}, "sites": [["Li", "8d", 0.4378, 0.25, 0.125], ["Ba", "4a", 0, 0, 0], ["Cl", "16e", 0.0422, 0.6929, 0.9036]], "relaxed_in": "r²SCAN+rVV10", "starting_structure": "a calculated one from the Alexandria database"}, "values": {"electron_mass_mₑ": 0.47, "electron_density_of_states_mass_mₑ": 0.46, "effective_density_of_conduction_states_at_300_K_per_cm3": 7.9e+18, "conduction_bottom_at": "Γ", "distance_to_the_next_conduction_band_eV": 0.38, "hole_mass_mₑ": 6.3, "hole_masses_by_direction_mₑ": {"in the ab plane": 11, "along c": 3.4}, "hole_density_of_states_mass_mₑ": 6.4, "effective_density_of_valence_states_at_300_K_per_cm3": 4.1e+20, "valence_top_at": "Γ", "distance_to_the_next_valence_band_eV": 0.0}, "ground_state": {"method": "r²SCAN+rVV10", "program": "dft", "energy_above_hull_meV_per_atom": 66, "magnetic_order": "none"}, "run_times": {"this_property": ["r²SCAN+rVV10 single point with band energies (14 atoms, 3×3×3 k-mesh, bands at 27 k-points): 13 s on 4 vCPUs (AMD EPYC).", "r²SCAN+rVV10 single point with band energies, 4 runs (14 atoms, 3×3×3 k-mesh): from 11 s (bands at 120 k-points) to 34 s (bands at 320 k-points) on 16 vCPUs (Intel Xeon), summing to 83 s.", "BoltzTraP2, band interpolation and Boltzmann transport (14 atoms, 8 bands, 195 irreducible k-points): 4 s on 4 vCPUs (AMD EPYC).", "Together these used 23 vCPU-minutes."]}}